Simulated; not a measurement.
{"material": "amorphous SiO₂/largely crystalline HfO₂ with an oxide layer of 75% Sc and 25% Ga", "family": "dipole layers between amorphous silica and largely crystalline hafnia", "design": {"dopant": "Ga", "codopant": "Sc", "share": 75}, "added_cations_1e14_per_cm2": {"Ga": 1.81, "Sc": 5.44}, "method": "Learned potentials made this structure. NEP89 quenched the two films, and PET-MAD relaxed them, and then, with every mass set to 25 u, melted the middle of the stack at 5000 K, held it at 3200 K for 4.5 ps, cooled it to 1400 K in 9 ps and then to 100 K, and relaxed it. r²SCAN at 500 eV (PAW, Γ point, dipole correction) then relaxed it for up to 12 steps, towards 0.12 eV/Å. Atoms tagged 0 stayed where the potentials put them, and those tagged 2 moved as one body. The undoped stacks' and crystalline oxides' values were calculated beforehand in the DFT code, with the same PAW files. A threshold shift is the vacuum step of a blank, which is the same stack with a layer of HfO₂, less this stack's.", "check_against_measurements": "This method missed its check: for six elements, differences between mean shifts were 0.32 V off, where 0.25 was allowed and predicting no change gives 0.44. That supports a large change's direction, and not its size. The other quantities are unchecked. No measured shift was compared for Ga. Measured with Sc alone, in other stacks: −0.05 V for a whole film of its oxide, with fixed charge taken out (Adachi et al., ECS Transactions 11(4), 157, 2007).", "limits": "There is no silicon channel, gate metal or fixed charge, and the layer was put at the interface by hand. The potentials have no explicit long-range electrostatics. PET-MAD's energies favour large dipoles more than r²SCAN's do, so it probably exaggerates differences between layers. The slab's free faces can set its gap. The melt's height is fixed by an assumed volume for each oxide, which the added thickness mostly repeats.", "note": "This is one small glass. Its step scatters from glass to glass by 0.6 to 1.2 V, depending on the layer, so only the mean of many is a prediction. A state's shares are as the DFT code divides it among the atoms, and another division would give other shares.", "zero_of_the_shifts": "The blank only adds HfO₂ to HfO₂, which should shift nothing, yet its vacuum step lies 0.26 ± 0.05 V from that of the stack with no layer, for an unknown cause. So the zero of these shifts is unsure by about that much, and those from the blank were mostly more negative than the measured ones. This layer's mean shift is negative from the blank and positive from the stack with no layer, so the calculation doesn't show which way it moves a threshold.", "threshold_shift_of_all_cells_V": {"mean": -0.206, "standard_error": 0.065, "cells": 125, "mean_from_the_stack_with_no_layer": 0.062}, "r2SCAN": {"vacuum_step_hafnia_less_silica_eV": -2.077, "slab_gap_eV": 4.061, "highest_filled_state_shares": {"O": 0.95, "Si": 0.03, "Hf": 0.0, "Sc": 0.02, "Ga": 0.0}, "lowest_empty_state_shares": {"O": 0.45, "Si": 0.0, "Hf": 0.47, "Sc": 0.06, "Ga": 0.03}, "threshold_shift_V": 1.127, "largest_force_left_eV_per_angstrom": 0.075, "dopants": {"Ga": {"effective_coordination_number": 4.3, "oxygen_bond_angstrom": 1.909, "share_of_its_oxygens_on_Si": 0.38, "share_of_its_oxygens_on_Hf": 0.62}, "Sc": {"effective_coordination_number": 4.81, "oxygen_bond_angstrom": 2.082, "share_of_its_oxygens_on_Si": 0.5, "share_of_its_oxygens_on_Hf": 0.46}}, "Si_O_Si_bridges": 40, "oxygens_on_one_Si": 16, "O_O_bonds": 0}, "structure_from_the_learned_potentials": {"cell_angstrom": [10.5, 10.5, 29.0], "elements": "O O O O Si O O Si O O O Si O O Si O O Si O O O O O O O O O O Si O Si O Si O O Si O Si O O O O Si O Si O O Si O O Si Si Si O O Si O O O O O Si Si O Si Si O Si Si Si O O O O O O O O O O Hf Hf Hf Hf Hf O Hf O O Hf Hf O O O O O O O O Hf O O O Hf Hf O Hf O O Hf Hf O Hf O O Hf O O O O O O Hf O O Hf Hf Hf O O Hf Hf Hf O Hf O O O O O O O O O O Sc Ga O O O O O O O Sc Sc Ga Sc O Sc O Sc O O", "tags": "01000010101100001000110010110110011101110110101010101000111111100011011021212121222121112212122222112212122111122221211112211211211122221111122111111111111111111111", "positions_angstrom": [[1.927, 1.31, 7.844], [0.737, 1.83, 14.992], [3.949, 4.829, 6.073], [0.362, 1.265, 5.724], [1.901, 1.433, 6.212], [4.692, 8.739, 5.589], [4.561, 0.08, 17.763], [2.369, 4.428, 6.203], [9.277, 3.986, 11.119], [0.579, 6.617, 7.647], [7.686, 4.578, 13.123], [6.284, 4.556, 12.264], [9.398, 4.539, 7.424], [5.057, 4.369, 8.274], [8.849, 8.543, 6.269], [2.846, 0.21, 5.697], [10.154, 1.734, 12.209], [0.757, 1.27, 8.961], [10.086, 7.746, 5.548], [2.122, 8.178, 6.068], [6.873, 0.801, 11.693], [9.858, 6.388, 12.079], [7.41, 8.107, 5.636], [7.438, 3.297, 8.65], [5.353, 2.38, 10.07], [5.612, 6.641, 6.883], [4.397, 7.958, 9.842], [2.189, 8.932, 10.821], [5.364, 5.053, 6.843], [1.12, 3.856, 12.456], [3.659, 10.318, 13.097], [6.166, 9.104, 7.707], [8.04, 3.655, 7.172], [4.232, 0.94, 12.057], [0.256, 5.324, 9.743], [8.871, 8.021, 9.426], [9.86, 1.13, 8.156], [8.036, 4.129, 14.624], [5.666, 3.068, 12.56], [0.75, 2.611, 9.928], [2.357, 2.89, 5.65], [8.046, 9.244, 10.094], [0.879, 1.153, 16.484], [6.804, 4.389, 6.362], [0.087, 3.02, 11.381], [1.598, 4.3, 7.659], [1.344, 5.121, 14.76], [5.981, 8.136, 6.4], [10.297, 9.248, 12.183], [1.528, 5.65, 5.448], [5.538, 1.763, 11.582], [9.491, 1.085, 6.569], [6.049, 3.687, 9.404], [8.904, 10.156, 6.117], [3.611, 9.394, 7.895], [0.962, 7.053, 6.13], [2.085, 0.032, 13.248], [10.414, 8.132, 9.857], [8.418, 6.508, 9.905], [0.681, 0.12, 10.031], [6.447, 4.655, 10.645], [6.852, 9.772, 11.079], [3.4, 7.954, 11.155], [8.875, 8.168, 7.843], [4.966, 9.235, 8.786], [0.256, 5.11, 8.162], [2.725, 6.653, 11.835], [9.482, 5.564, 10.74], [3.306, 9.262, 6.296], [0.626, 9.224, 10.78], [5.618, 10.081, 9.993], [8.444, 2.309, 6.349], [2.631, 6.63, 23.49], [2.554, 0.41, 19.727], [2.627, 1.381, 23.492], [6.686, 4.5, 15.56], [6.129, 9.07, 23.548], [0.97, 2.23, 17.662], [4.376, 1.42, 21.538], [8.834, 10.141, 14.321], [9.63, 5.259, 22.018], [4.38, 2.674, 23.122], [0.88, 7.922, 23.12], [8.071, 0.913, 15.741], [7.878, 7.923, 23.12], [4.114, 8.252, 18.791], [0.885, 6.574, 19.11], [9.467, 0.243, 19.629], [7.878, 1.423, 21.537], [0.88, 2.672, 23.121], [1.184, 2.22, 19.625], [2.63, 9.071, 23.552], [4.06, 6.616, 15.0], [0.881, 4.144, 21.732], [0.875, 1.422, 21.536], [2.63, 3.822, 23.55], [9.628, 6.627, 23.49], [7.877, 6.673, 21.535], [4.321, 5.262, 17.557], [7.444, 6.36, 16.34], [6.128, 6.629, 23.49], [9.63, 3.818, 23.543], [2.568, 5.797, 19.807], [2.632, 0.009, 22.023], [9.357, 9.29, 18.145], [6.129, 1.38, 23.492], [6.129, 5.259, 22.019], [7.555, 9.875, 17.163], [9.696, 5.79, 19.793], [7.822, 6.416, 19.338], [4.477, 1.702, 19.349], [7.879, 9.396, 21.732], [6.129, 0.009, 22.022], [9.63, 9.067, 23.543], [6.13, 3.821, 23.547], [8.278, 1.958, 19.536], [4.377, 6.67, 21.533], [4.106, 8.781, 12.474], [6.319, 7.237, 17.847], [2.929, 2.997, 19.765], [6.104, 5.591, 19.98], [4.379, 4.144, 21.733], [4.379, 7.921, 23.12], [6.205, 1.686, 15.856], [9.826, 3.033, 19.845], [7.88, 2.674, 23.121], [6.047, 9.271, 18.392], [6.398, 3.273, 17.305], [4.379, 9.394, 21.733], [0.048, 7.452, 14.392], [3.153, 5.241, 15.95], [4.424, 6.322, 19.188], [9.631, 0.009, 22.02], [0.883, 9.395, 21.733], [2.63, 5.259, 22.02], [7.879, 4.145, 21.731], [6.053, 0.088, 19.893], [6.306, 2.714, 19.359], [7.581, 4.95, 17.922], [10.03, 0.223, 16.709], [7.947, 8.449, 19.302], [9.63, 1.377, 23.493], [0.878, 6.67, 21.535], [8.091, 2.102, 17.531], [8.547, 2.631, 14.796], [5.41, 7.493, 13.658], [0.041, 6.309, 15.82], [0.805, 8.534, 18.636], [5.472, 5.846, 12.726], [2.222, 0.236, 16.583], [6.902, 8.701, 12.315], [4.498, 2.621, 17.539], [4.426, 10.398, 14.515], [1.371, 6.043, 17.176], [8.81, 8.298, 13.432], [1.136, 6.183, 12.942], [1.603, 3.301, 14.197], [2.71, 9.629, 18.238], [3.218, 3.29, 15.136], [4.201, 1.286, 15.94], [9.189, 7.226, 17.2], [0.144, 0.363, 13.408], [9.028, 5.23, 15.372], [7.216, 7.47, 14.702]]}, "structure_after_r2SCAN": {"cell_angstrom": [10.5, 10.5, 29.0], "elements": "O O O O Si O O Si O O O Si O O Si O O Si O O O O O O O O O O Si O Si O Si O O Si O Si O O O O Si O Si O O Si O O Si Si Si O O Si O O O O O Si Si O Si Si O Si Si Si O O O O O O O O O O Hf Hf Hf Hf Hf O Hf O O Hf Hf O O O O O O O O Hf O O O Hf Hf O Hf O O Hf Hf O Hf O O Hf O O O O O O Hf O O Hf Hf Hf O O Hf Hf Hf O Hf O O O O O O O O O O Sc Ga O O O O O O O Sc Sc Ga Sc O Sc O Sc O O", "tags": "01000010101100001000110010110110011101110110101010101000111111100011011021212121222121112212122222112212122111122221211112211211211122221111122111111111111111111111", "positions_angstrom": [[1.927, 1.31, 7.844], [0.986, 1.892, 14.789], [3.949, 4.829, 6.073], [0.362, 1.265, 5.724], [1.901, 1.433, 6.212], [4.692, 8.739, 5.589], [4.913, 0.166, 17.552], [2.369, 4.428, 6.203], [9.314, 3.998, 11.091], [0.579, 6.617, 7.647], [7.776, 4.686, 12.967], [6.324, 4.62, 12.206], [9.398, 4.539, 7.424], [5.057, 4.369, 8.274], [8.849, 8.543, 6.269], [2.846, 0.21, 5.697], [10.278, 1.748, 12.149], [0.757, 1.27, 8.961], [10.086, 7.746, 5.548], [2.122, 8.178, 6.068], [6.937, 0.853, 11.645], [9.897, 6.424, 12.058], [7.41, 8.107, 5.636], [7.438, 3.297, 8.65], [5.367, 2.4, 10.059], [5.612, 6.641, 6.883], [4.506, 7.906, 9.771], [2.303, 8.888, 10.676], [5.364, 5.053, 6.843], [1.192, 3.921, 12.349], [3.818, 10.273, 13.033], [6.166, 9.104, 7.707], [8.04, 3.655, 7.172], [4.306, 0.979, 12.046], [0.273, 5.352, 9.741], [8.906, 8.048, 9.418], [9.86, 1.13, 8.156], [8.261, 4.203, 14.413], [5.747, 3.119, 12.537], [0.767, 2.639, 9.87], [2.357, 2.89, 5.65], [8.126, 9.31, 10.066], [1.195, 1.237, 16.272], [6.804, 4.389, 6.362], [0.142, 3.054, 11.327], [1.598, 4.3, 7.659], [1.59, 5.175, 14.634], [5.981, 8.136, 6.4], [10.47, 9.212, 12.111], [1.528, 5.65, 5.448], [5.603, 1.812, 11.562], [9.491, 1.085, 6.569], [6.052, 3.703, 9.385], [8.904, 10.156, 6.117], [3.611, 9.394, 7.895], [0.962, 7.053, 6.13], [2.253, -0.085, 13.238], [10.469, 8.139, 9.786], [8.433, 6.552, 9.927], [0.77, 0.132, 10.037], [6.442, 4.709, 10.591], [6.914, 9.826, 11.029], [3.504, 7.915, 11.068], [8.875, 8.168, 7.843], [4.966, 9.235, 8.786], [0.256, 5.11, 8.162], [2.828, 6.628, 11.752], [9.496, 5.584, 10.732], [3.306, 9.262, 6.296], [0.746, 9.192, 10.688], [5.633, 10.086, 9.99], [8.444, 2.309, 6.349], [3.046, 6.746, 23.257], [2.929, 0.495, 19.493], [3.042, 1.496, 23.26], [6.935, 4.565, 15.39], [6.544, 9.186, 23.316], [1.288, 2.333, 17.432], [4.791, 1.536, 21.306], [9.049, 10.152, 14.18], [10.045, 5.374, 21.786], [4.794, 2.789, 22.89], [1.295, 8.038, 22.888], [8.352, 0.992, 15.531], [8.293, 8.039, 22.887], [4.463, 8.346, 18.585], [1.294, 6.681, 18.944], [9.86, 0.343, 19.388], [8.293, 1.538, 21.305], [1.294, 2.788, 22.888], [1.554, 2.302, 19.388], [3.045, 9.186, 23.319], [4.26, 6.754, 14.958], [1.296, 4.26, 21.5], [1.29, 1.537, 21.304], [3.044, 3.937, 23.317], [10.043, 6.743, 23.258], [8.291, 6.788, 21.303], [4.676, 5.304, 17.365], [7.712, 6.401, 16.157], [6.542, 6.745, 23.258], [10.044, 3.934, 23.311], [2.984, 5.903, 19.598], [3.046, 0.124, 21.791], [9.71, 9.372, 17.922], [6.544, 1.496, 23.26], [6.544, 5.375, 21.787], [7.892, 9.954, 16.951], [10.104, 5.888, 19.581], [8.234, 6.509, 19.103], [4.829, 1.776, 19.123], [8.294, 9.511, 21.5], [6.544, 0.125, 21.79], [10.045, 9.183, 23.311], [6.545, 3.936, 23.314], [8.652, 2.052, 19.296], [4.792, 6.786, 21.301], [4.226, 8.772, 12.349], [6.64, 7.309, 17.674], [3.292, 3.079, 19.546], [6.513, 5.695, 19.763], [4.794, 4.259, 21.5], [4.794, 8.037, 22.888], [6.495, 1.738, 15.658], [10.198, 3.121, 19.629], [8.294, 2.789, 22.888], [6.398, 9.364, 18.177], [6.716, 3.339, 17.107], [4.794, 9.509, 21.501], [0.263, 7.501, 14.29], [3.424, 5.29, 15.811], [4.845, 6.421, 18.95], [10.046, 0.124, 21.788], [1.298, 9.511, 21.501], [3.044, 5.374, 21.788], [8.294, 4.261, 21.499], [6.448, 0.18, 19.667], [6.657, 2.786, 19.143], [7.917, 5.002, 17.727], [10.37, 0.281, 16.494], [8.299, 8.546, 19.087], [10.044, 1.492, 23.26], [1.293, 6.785, 21.303], [8.432, 2.184, 17.304], [8.784, 2.712, 14.563], [5.585, 7.609, 13.571], [0.304, 6.337, 15.694], [1.164, 8.618, 18.4], [5.532, 5.908, 12.697], [2.554, 0.351, 16.381], [7.0, 8.759, 12.263], [4.81, 2.695, 17.321], [4.68, 10.328, 14.399], [1.688, 6.083, 17.023], [8.984, 8.285, 13.304], [1.231, 6.222, 12.838], [1.833, 3.374, 14.028], [3.071, 9.703, 17.993], [3.461, 3.337, 14.951], [4.498, 1.362, 15.725], [9.472, 7.259, 17.032], [0.334, 0.348, 13.294], [9.275, 5.292, 15.144], [7.419, 7.522, 14.563]]}, "run_times": ["melt and quench of 2 cells with the learned potential PET-MAD, 64 runs (164 atoms): 4,152 to 5,146 s each on 4 vCPUs (AMD EPYC).", "r²SCAN relaxation, 127 runs (164 atoms): 97 to 1,127 s each on 16 vCPUs (AMD EPYC, Intel Xeon).", "HSE06 single point, 4 runs (164 atoms): 407 to 981 s each on 16 vCPUs (AMD EPYC, Intel Xeon)."]}